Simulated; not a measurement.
{"formula": "CuS2O5", "space_group": "C2/c", "property": "lattice thermal conductivity", "of": {"temperature_K": 300}, "method": {"name": "the phonons' Boltzmann equation with three-phonon, four-phonon and isotope scattering but none by spins, and wave-like tunnelling between branches, on forces from r²SCAN+rVV10", "program": "The DFT code, phono3py 4.13 and FourPhonon 1.3, with our own scripts for the force constants", "known_error": "Our test against measurement left out runs that failed such a check."}, "notes": ["The crystal is taken as perfectly ordered, and any mixing of its elements on one kind of site, as in a solid solution, would usually lower the conductivity, and greatly if their masses differ widely.", "The forces are those of the antiferromagnetic state that was calculated, at 0 K. Heat that the spins carry is left out, and so is their scattering of phonons. That scattering would lower the lattice's part, above all where the spins are disordered. In our test at 300 K, MnF₂, MnO and MnTe, and NiO and Fe₂O₃ with a U, came out at 0.7 to 1.4 times their measured conductivities, but Cr₂O₃ at 3.4 times.", "An element's sites are numbered in the order in which the structure lists them.", "Wavevectors q are in the reciprocal axes of the conventional cell.", "The remaining notes are on the crystal's structure and ground state.", "r²SCAN binds monovalent Cu in oxides too weakly against divalent Cu and the metal, by about 0.1 eV for each Cu atom in our test against measurement. So it makes Cu₂O unstable against CuO and Cu, though the real one is stable.", "Without a U, the gap in r²SCAN+rVV10 of a compound with moments on an open d shell can be several times too narrow.", "r²SCAN+rVV10 can choose the wrong magnetic order, or give one to a crystal that really has none."], "caution": "Some of these results are doubtful; see the notes after them.", "structure": {"cell": {"a": 12.43, "b": 4.637, "c": 8.043, "beta": 111.8}, "sites": [["Cu", "4a", 0, 0, 0], ["S", "8f", 0.1296, 0.4165, 0.3261], ["O", "4e", 0, 0.5991, 0.25], ["O", "8f", 0.1211, 0.2383, 0.4763], ["O", "8f", 0.1217, 0.2245, 0.1729]], "relaxed_in": "r²SCAN+rVV10", "starting_structure": "a calculated one from the Open Quantum Materials Database"}, "values": {"conductivity_W_per_m_K": null}, "ground_state": {"method": "r²SCAN+rVV10", "program": "dft", "energy_above_hull_meV_per_atom": 101, "magnetic_order": "antiferromagnetic"}, "notes_on_the_results": {"notes": ["The conductivity isn't settled, since much of the heat would pass by tunnelling between modes, which this method overestimates in a crystal of weakly bound layers, chains or molecules.", "The solution itself came to 1.24 W/(m K), as a mean over directions. That and the figures below may be far off, and count as no values. The force constants were fitted to the forces in 46 randomly displaced supercells, with Born charges found by perturbation theory with PBEsol+U, on the crystal as relaxed in that, with a U of 7 eV on Cu.", "By direction, the solution came to 1.01 W/(m K) along a, 1.00 along b and 1.88 along c, and its principal values are 0.83, 1.00 and 1.88. The lowest lies 3° from the normal to b and c. The lowest isn't settled, since much of it is tunnelling between modes, which this method overestimates across weakly bound layers or chains. The middle principal value, 1.00, may be too high, since 22% of it is tunnelling between modes, which this method overestimates across weakly bound chains or molecules.", "The heat capacity is 2.17 MJ/(m³ K). In displacements as large as classical thermal motion's, the cubic forces are 15% of the harmonic ones. The strongest bonds set that figure, which says little of a loosely held atom. Over all the modes, most of which carry little heat, the phonons' widths are on average 5.8% of their frequencies, and would be 2.8% without four-phonon scattering. Four-phonon collisions make 40% of the scattering of those that carry the heat.", "Half of the heat is carried by phonons below 47 cm⁻¹, and nine tenths below 251, in a spectrum that reaches 1118 and whose widest gap runs from 654 to 994. Half is carried by free paths of over 4.4 nm, in modes that hold 2.2% of the heat capacity. Half is carried by phonons that are faster than 1.8 km/s, and half by those that live longer than 2.5 ps. These medians follow whichever modes still carry the heat, so more scattering can raise them.", "By frequency, in steps of 50 cm⁻¹ from zero, the shares of the heat are 52, 24, 9, 3, 2, 1, 3 and 3%, with 4% above 400. By branch, counted from the lowest at each wavevector, the first 6 carry 22, 21, 16, 5, 6 and 3%, and the other 42 together 27%.", "These are the 8 modes with the largest shares of the heat on this mesh of 462 wavevectors, each with its number of equivalent wavevectors, its frequency, speed and lifetime, and their joint share: branch 3 at q = (0, 1/11, 0), ×2, 23 cm⁻¹, 3.5 km/s, 23 ps, 4.0%; branch 3 at q = (0, 0, 1/7), ×2, 25 cm⁻¹, 4.0 km/s, 8.9 ps, 1.9%; branch 1 at q = (0, 0, 1/7), ×2, 13 cm⁻¹, 2.4 km/s, 24 ps, 1.9%; branch 1 at q = (0, 1/11, 0), ×2, 10 cm⁻¹, 1.5 km/s, 52 ps, 1.7%; branch 3 at q = (1/3, 1/11, −1/7), ×4, 41 cm⁻¹, 3.6 km/s, 3.9 ps, 1.5%; branch 3 at q = (0, 1/11, 1/7), ×4, 37 cm⁻¹, 3.8 km/s, 3.9 ps, 1.5%; branch 2 at q = (0, 1/11, 1/7), ×4, 16 cm⁻¹, 2.2 km/s, 10 ps, 1.3%; branch 1 at q = (1/3, 1/11, 0), ×4, 21 cm⁻¹, 2.0 km/s, 10 ps, 1.3%. The modes nearest Γ also stand for the longer waves that the mesh misses, so their shares, and those of the lowest frequencies, depend on the mesh. The four-phonon rates are sampled at random, so the lifetime and share of a mode that is scattered mostly that way can be far off.", "It would be 80% higher without four-phonon scattering, the same with one isotope of each element, and 1% lower by relaxation times, which treat every collision as resisting the flow. The rise without four-phonon scattering is more than those collisions' share suggests, partly since it rests on modes with little other scattering, which are sampled coarsely. Tunnelling between modes gives 25% of it, or 0.31 W/(m K), which is left out of the shares of the heat above. Our own correction for the longest sound waves, which phono3py's mesh samples poorly, gives 8% of the conductivity. In grains of 100 nm, whose walls scatter every phonon, it is 1.14 W/(m K), or 92% as much. That includes 0.31 W/(m K) of tunnelling, which was calculated again with the walls' scattering added to the modes' widths. Of the heat in those grains, tunnelling aside, half is carried below 53 cm⁻¹ and nine tenths below 310, and the lowest three branches carry 55%. Tunnelling isn't calculated again for the mean values without four-phonon scattering and with one isotope of each element, but is held at 0.31 W/(m K).", "By the fitted force constants, the lowest optical mode at Γ is 52 cm⁻¹, with 56% of its kinetic energy on Cu and 37% on O (14% on O2 and 14% on O3); and the lowest mode of the waves that double the cell, at the zone-boundary point q = (1, 0, 0), is 32 cm⁻¹, moving the atoms mostly along b, with 37% of its kinetic energy on O (16% on O3 and 13% on O2), 34% on Cu and 29% on S. Under 40 cm⁻¹ the fit can be off by tens of cm⁻¹, and can hide a weak instability. A mode can be low because its atoms are heavy, so these shares needn't show which atom is held most loosely.", "At 300 K its phonons are strongly damped. Heat then also shifts their frequencies, which is left out, and can change the value by a third or more. The widths and the four-phonon share may be too high, and the conductivity too low, since the crystal has stiff bonds, with phonons up to 1118 cm⁻¹, and where such bonds swing, as in a molecular ion, this method can overstate four-phonon scattering.", "A separate calculation of its harmonic spectrum, by frozen waves, found no imaginary mode at its own wavevectors."]}, "run_times": {"this_property": ["Drawing of randomly displaced supercells: 2 s on 4 vCPUs (AMD EPYC).", "r²SCAN+rVV10 single point, 50 runs (spin-polarised): from 24 s (96 atoms, 4 k-points) to 2.0 min (160 atoms, 2×2×2 k-mesh) on 16 vCPUs (AMD EPYC), summing to 44 min.", "PBEsol+U single point, 2 runs (32 atoms, 24 k-points, spin-polarised): 19 s each on 4 vCPUs (AMD EPYC).", "PBEsol+U search for the lowest filling of the orbitals (32 atoms, 8 k-points, spin-polarised, light settings): 33 s on 4 vCPUs (AMD EPYC).", "PBEsol+U relaxation, 3 runs (32 atoms, spin-polarised): from 14 s (18 k-points, 2 steps) to 26 s (24 k-points, 12 steps) on 16 vCPUs (AMD EPYC), summing to 65 s.", "PBEsol+U single point with band energies, 3 runs (32 atoms, 96 k-points, spin-polarised): from 25 s (bands at 37 k-points) to 32 s (bands at 31 k-points) on 16 vCPUs (AMD EPYC), summing to 88 s.", "PBEsol+U DFPT permittivity and Born charges with their ground state (32 atoms, 48 k-points, further k-points of its own for the field's response, spin-polarised): 1.9 min on 16 vCPUs (AMD EPYC).", "phono3py and FourPhonon, phonon Boltzmann transport with three-phonon scattering and randomly sampled four-phonon processes, after a fit of force constants to given forces (16 atoms, 462 three-phonon q-points): 7.6 min on 16 vCPUs (AMD EPYC).", "Together these used 15 vCPU-hours."]}}